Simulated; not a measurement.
{"material": "P4₁2₁2 Ti₅Si₄(001) on I4/mcm W₅Si₃(100)", "family": "joints between two conductors", "design": {"substrate": "W5Si3", "film": "Ti5Si4", "fit": 1}, "method": "One abrupt interface between two stoichiometric slabs in vacuum, at 0 K, with the film strained to the substrate. Indices are on the axes of each space group's standard setting. Each crystal was relaxed beforehand in r²SCAN+rVV10 in VASP. The learned potential PET-MAD ranked its faces and endings, and with D3 chose the arrangement, and but for magnetic metals and some other magnets set the film's thinning and inner displacements and each slab's far face, which DFT holds as they are. r²SCAN+rVV10 in our DFT code (PAW, 480 eV, dipole correction) relaxed up to 6 Å on each side of the interface, and the same atoms of each slab alone, for up to three pairs of endings. The values are those of the pair with the highest work of separation less the cost of its two cuts, which is the potential's less what the bare slabs gain in DFT.", "check_against_measurements": {"summary": "The works were compared with published values for 30 pairs. The 6 pairs of solid elements, whose values rest on estimated surface energies, were 0.27 J/m² off (root mean square), but the 24 of a metal on a carbide, nitride or boride, mostly measured as liquid drops and then raised by 28% (the median by which the solid metals' calculated surface energies exceed their liquids' measured surface tensions), were 1.3 J/m² too high on average, and their differences hardly beat predicting none (1.15 against 1.26 J/m²). The work functions of 41 faces, nearly all of elements, were 0.31 eV off, and 0.11 eV too low on average. Works between other compounds, and the distance, are unchecked. About a fifth of the library was added after this comparison: most of its magnets, ordered alloys and semimetals, every crystal of over 24 atoms, and those with Pr, Nd or a noble gas.", "properties": {"work of separation": {"bar": "missed, with an error in a change of 1.18 J/m², against a bar of 0.45 and 1.44 for predicting no change", "least_change_taken_as_resolved": "1.45 J/m²"}, "contact potential": {"bar": "missed, with an error in a change of 0.41 eV, against a bar of 0.30 and 0.82 for predicting no change", "least_change_taken_as_resolved": "0.45 eV"}}}, "warnings": ["Only those faces of Ti₅Si₄ that have small cells were tried, so it may have one of lower energy.", "Nothing tests how far the two crystals would react in time, or whether this interface could be grown. Other faces, endings or oxygen contents can give very different values."], "caution": "Some of these results are doubtful; see the notes after them.", "substrate": {"formula": "W5Si3", "space_group": "I4/mcm", "lattice_lengths_A": [9.595, 9.595, 4.925], "face": "(100)", "cells_in_the_ending": 1, "outer_planes_before_relaxing": "W₂, Si₂ at 1.0 Å, W₂ at 1.9 Å, W₂Si₂ at 2.7 Å", "on_the_relaxed_bare_face": "each element's outermost atom lies at a depth of 0.0 Å for W and 0.5 Å for Si", "bare_work_function_eV": 4.41}, "film": {"formula": "Ti5Si4", "space_group": "P4_12_12", "lattice_lengths_A": [6.679, 6.679, 12.144], "face": "(001)", "cells_in_the_ending": 1, "outer_planes_before_relaxing": "Ti, Ti at 0.4 Å, Si₂ at 0.9 Å, Ti₂ at 1.5 Å", "on_the_relaxed_bare_face": "each element's outermost atom lies at a depth of 0.0 Å for Ti and 0.4 Å for Si", "note": "The lattice lengths are the unstrained crystal's, and the bare levels the strained film's.", "bare_work_function_eV": 3.68}, "fit": "2 cells of Ti₅Si₄(001) on 2 of W₅Si₃(100), with [1-10] along [010], in 94.5 Å² and 168 atoms; the film is strained by +4.3% and +1.6% in the plane and −1.2% along its normal", "values": {"work_of_separation_J_per_m2": 3.55, "shortest_distance_across_A": 2.38, "contact_potential_eV": -0.73}, "standard_errors": {}, "definitions": {"work_of_separation_J_per_m2": "The energy to part the interface into two relaxed slabs, with the film still strained.", "shortest_distance_across_A": "The shortest distance between an atom of the substrate and one of the film.", "contact_potential_eV": "The film's work function less the substrate's, on the bare faces that join."}, "search": ["the learned potential PET-MAD, with D3's dispersion, relaxed 30 placings of 3 pairs of endings, and has a work of separation of 3.68 J/m² for this one", "W₅Si₃ ends, before relaxing and in one cell of its face, in W₂, Si₂ at 1.0 Å, W₂ at 1.9 Å, W₂Si₂ at 2.7 Å", "Ti₅Si₄ ends, before relaxing and in one cell of its face, in Ti, Ti at 0.4 Å, Si₂ at 0.9 Å, Ti₂ at 1.5 Å", "Ti₅Si₄ is chiral, and the search may have laid it in either hand"], "other_endings": ["in the same DFT with Ti₅Si₄ ending in Ti, Si₂ at 0.5 Å, Ti₂ at 1.1 Å, Si₂ at 1.8 Å, which ranks 0.11 J/m² behind: contact potential −0.01 eV and work of separation 3.42 J/m², with a bare work function of 4.40 eV for Ti₅Si₄ and Si–Si nearest across (its joined cell's furthest atom, of Ti, moved 1.88 Å; less sure, for a rearranged joined cell)", "in the same DFT with Ti₅Si₄ ending in Si, Ti at 0.4 Å, Ti at 0.8 Å, Ti at 1.2 Å (the cut goes through a plane of Si₂, and leaves it partly filled, with Si), which ranks 0.53 J/m² behind: contact potential −0.39 eV and work of separation 3.15 J/m², with a bare work function of 4.02 eV for Ti₅Si₄ and Ti–W nearest across (its joined cell's furthest atom, of Si, moved 2.08 Å; less sure, for a rearranged joined cell)"], "bonding": "shortest distance across 2.38 Å (Ti–Si, the film's atom first); contacts within 1.17 times their covalent radii and 0.7 Å of both atoms' shortest: Ti–Si 9.5 per nm² at 2.38–2.98 Å, Si–W 8.5 per nm² at 2.44–3.14 Å, Si–Si 1.1 per nm² at 2.45 Å, Ti–W 14.8 per nm² at 2.64–3.27 Å", "structure": {"cell_A": [[0.0, 9.595, 0.0], [-9.851, 0.0, 0.0], [0.0, 0.0, 40.32]], "symbols": "W W Si Si W W W W Si Si W W Si Si W W W W Si Si W W W W Si Si W W Si Si W W W W Si Si W W W W Si Si W W Si Si W W W W Si Si W W W W Si Si W W Si Si W W W W Si Si W W W W Si Si W W Si Si W W W W Si Si W W W W Si Si W W Si Si W W Ti Si Si Ti Ti Si Si Ti Ti Ti Si Si Ti Ti Si Si Ti Ti Ti Si Si Ti Ti Si Si Ti Ti Ti Si Si Ti Ti Si Si Ti Ti Ti Si Si Ti Ti Si Si Ti Ti Ti Si Si Ti Ti Si Si Ti Ti Ti Si Si Ti Ti Si Si Ti Ti Ti Si Si Ti Ti Si Si Ti Ti", "substrate_atoms": 96, "positions_from_the_learned_potential_A": [[-9.85, 4.18, 7.08], [-2.46, 5.42, 7.08], [-2.46, 2.99, 7.72], [-9.84, 6.6, 7.72], [-2.46, 7.38, 8.75], [-9.85, 2.22, 8.75], [-3.69, 4.8, 9.46], [-1.23, 4.8, 9.46], [-3.7, 0.0, 9.1], [-1.23, 0.0, 9.1], [-2.46, 2.12, 10.11], [-9.85, 7.48, 10.11], [-2.46, 6.44, 11.06], [-9.85, 3.16, 11.06], [-2.46, 8.93, 11.46], [-0.0, 0.66, 11.46], [-9.85, 5.54, 12.05], [-2.46, 4.06, 12.06], [-0.0, 7.99, 12.57], [-2.46, 1.61, 12.57], [-0.0, 2.65, 13.46], [-2.46, 6.94, 13.46], [-1.23, 0.0, 14.18], [-3.69, 0.0, 14.18], [-1.23, 4.8, 14.18], [-3.69, 4.8, 14.18], [-0.0, 6.94, 14.91], [-2.46, 2.65, 14.91], [-0.0, 1.6, 15.76], [-2.47, 8.0, 15.8], [-9.83, 4.07, 16.3], [-2.47, 5.55, 16.28], [-2.49, 0.69, 16.88], [-9.85, 8.92, 16.88], [-2.42, 3.21, 17.26], [-9.82, 6.46, 17.31], [-2.48, 7.47, 18.25], [-9.83, 2.12, 18.15], [-3.69, 4.76, 18.87], [-1.22, 4.87, 18.86], [-3.69, 9.58, 19.25], [-1.23, 0.0, 19.14], [-2.47, 2.17, 19.46], [-4.84, 7.38, 19.63], [-2.43, 6.44, 20.65], [-5.03, 3.03, 20.69], [-4.77, 5.45, 21.47], [-2.39, 3.91, 21.26], [-4.92, 4.18, 7.08], [-7.39, 5.42, 7.08], [-7.39, 2.99, 7.72], [-4.92, 6.6, 7.72], [-7.39, 7.38, 8.75], [-4.92, 2.22, 8.75], [-8.62, 4.8, 9.46], [-6.15, 4.8, 9.46], [-8.62, 0.0, 9.1], [-6.16, 0.0, 9.1], [-7.39, 2.12, 10.11], [-4.92, 7.48, 10.11], [-7.38, 6.44, 11.06], [-4.92, 3.16, 11.06], [-7.39, 8.93, 11.46], [-4.93, 0.66, 11.46], [-4.92, 5.54, 12.05], [-7.39, 4.06, 12.06], [-4.93, 7.99, 12.57], [-7.39, 1.61, 12.57], [-4.93, 2.65, 13.46], [-7.39, 6.94, 13.46], [-6.16, 0.0, 14.18], [-8.62, 0.0, 14.18], [-6.16, 4.8, 14.18], [-8.62, 4.8, 14.18], [-4.93, 6.94, 14.91], [-7.39, 2.65, 14.91], [-4.92, 1.6, 15.8], [-7.39, 7.98, 15.83], [-4.95, 4.05, 16.32], [-7.37, 5.53, 16.32], [-7.37, 0.69, 16.9], [-4.93, 8.91, 16.91], [-7.39, 3.16, 17.38], [-4.96, 6.42, 17.34], [-7.36, 7.47, 18.33], [-4.97, 2.11, 18.26], [-8.58, 4.89, 18.91], [-6.14, 4.75, 18.99], [-8.64, 0.01, 19.15], [-6.17, 9.59, 19.28], [-7.46, 2.14, 19.74], [-0.01, 7.45, 19.65], [-7.23, 6.49, 20.72], [-0.01, 3.25, 20.36], [-9.69, 5.62, 21.56], [-7.46, 4.04, 21.56], [-9.15, 9.09, 33.12], [-6.46, 9.12, 33.24], [-6.82, 4.3, 32.81], [-6.66, 6.75, 32.4], [-6.62, 1.87, 32.33], [-9.07, 1.55, 31.73], [-4.14, 2.27, 31.66], [-4.17, 9.12, 31.36], [-7.39, 9.1, 30.85], [-0.64, 9.1, 30.41], [-0.74, 2.41, 30.1], [-5.65, 1.45, 29.94], [-8.1, 1.85, 29.39], [-8.07, 6.68, 29.34], [-7.67, 4.29, 28.82], [-8.62, 9.1, 28.61], [-5.68, 9.08, 28.25], [-0.74, 1.15, 27.87], [-5.67, 2.86, 27.49], [-8.55, 2.82, 27.09], [-7.71, 7.61, 26.96], [-8.14, 5.24, 26.36], [-8.09, 0.45, 26.32], [-5.7, 0.89, 25.78], [-0.72, 9.5, 25.69], [-0.63, 2.85, 25.4], [-7.41, 2.92, 24.67], [-4.12, 2.69, 24.8], [-4.15, 0.17, 24.02], [-8.81, 0.66, 23.9], [-6.38, 1.37, 22.52], [-6.94, 6.1, 23.33], [-6.95, 8.67, 23.61], [-5.56, 3.76, 23.12], [-9.6, 2.65, 22.66], [-3.53, 1.28, 21.77], [-4.22, 4.29, 33.12], [-1.53, 4.32, 33.24], [-1.9, 9.1, 32.81], [-1.73, 1.95, 32.4], [-1.7, 6.67, 32.33], [-4.15, 6.35, 31.73], [-9.07, 7.07, 31.66], [-9.1, 4.32, 31.36], [-2.46, 4.3, 30.85], [-5.56, 4.3, 30.41], [-5.67, 7.21, 30.1], [-0.73, 6.25, 29.94], [-3.17, 6.65, 29.39], [-3.14, 1.88, 29.34], [-2.75, 9.08, 28.82], [-3.69, 4.3, 28.61], [-0.75, 4.28, 28.25], [-5.67, 5.95, 27.87], [-0.74, 7.66, 27.49], [-3.65, 7.62, 27.13], [-2.71, 2.83, 26.99], [-3.2, 0.44, 26.42], [-3.27, 5.27, 26.27], [-0.8, 5.65, 25.8], [-5.75, 4.81, 25.54], [-5.56, 7.69, 25.46], [-2.46, 7.69, 24.82], [-9.26, 7.54, 24.48], [-9.12, 4.82, 23.96], [-4.31, 5.97, 23.95], [-1.9, 5.32, 23.41], [-1.57, 0.32, 23.42], [-2.12, 2.74, 23.38], [-1.17, 7.69, 22.37], [-3.94, 7.93, 22.32], [-8.63, 8.7, 21.71]], "relaxed_positions_A": [[-9.85, 4.18, 7.08], [-2.46, 5.42, 7.08], [-2.46, 2.99, 7.72], [-9.84, 6.6, 7.72], [-2.46, 7.38, 8.75], [-9.85, 2.22, 8.75], [-3.69, 4.8, 9.46], [-1.23, 4.8, 9.46], [-3.7, 0.0, 9.1], [-1.23, 0.0, 9.1], [-2.46, 2.12, 10.11], [-9.85, 7.48, 10.11], [-2.46, 6.44, 11.06], [-9.85, 3.16, 11.06], [-2.46, 8.93, 11.46], [-0.0, 0.66, 11.46], [-9.85, 5.54, 12.05], [-2.46, 4.06, 12.06], [0.0, 7.99, 12.57], [-2.46, 1.61, 12.57], [0.0, 2.65, 13.46], [-2.46, 6.94, 13.46], [-1.23, 0.0, 14.18], [-3.69, 0.0, 14.18], [-1.23, 4.8, 14.18], [-3.69, 4.8, 14.18], [0.0, 6.94, 14.91], [-2.46, 2.65, 14.91], [0.0, 1.61, 15.76], [-2.47, 8.01, 15.8], [-9.83, 4.08, 16.32], [-2.47, 5.57, 16.3], [-2.48, 0.69, 16.88], [-9.84, 8.93, 16.87], [-2.42, 3.21, 17.28], [-9.82, 6.47, 17.33], [-2.47, 7.45, 18.26], [-9.82, 2.11, 18.17], [-3.69, 4.77, 18.91], [-1.22, 4.86, 18.89], [-3.67, 9.56, 19.25], [-1.22, -0.01, 19.15], [-2.46, 2.15, 19.46], [-4.86, 7.4, 19.68], [-2.44, 6.4, 20.69], [-5.03, 3.02, 20.71], [-4.83, 5.47, 21.45], [-2.37, 3.87, 21.27], [-4.92, 4.18, 7.08], [-7.39, 5.42, 7.08], [-7.39, 2.99, 7.72], [-4.92, 6.6, 7.72], [-7.39, 7.38, 8.75], [-4.92, 2.22, 8.75], [-8.62, 4.8, 9.46], [-6.15, 4.8, 9.46], [-8.62, 0.0, 9.1], [-6.16, 0.0, 9.1], [-7.39, 2.12, 10.11], [-4.92, 7.48, 10.11], [-7.38, 6.44, 11.06], [-4.92, 3.16, 11.06], [-7.39, 8.93, 11.46], [-4.93, 0.66, 11.46], [-4.92, 5.54, 12.05], [-7.39, 4.06, 12.06], [-4.93, 7.99, 12.57], [-7.39, 1.61, 12.57], [-4.93, 2.65, 13.46], [-7.39, 6.94, 13.46], [-6.16, 0.0, 14.18], [-8.62, 0.0, 14.18], [-6.16, 4.8, 14.18], [-8.62, 4.8, 14.18], [-4.93, 6.94, 14.91], [-7.39, 2.65, 14.91], [-4.92, 1.6, 15.79], [-7.38, 7.99, 15.81], [-4.93, 4.05, 16.32], [-7.36, 5.53, 16.33], [-7.37, 0.67, 16.89], [-4.92, 8.92, 16.9], [-7.41, 3.16, 17.38], [-4.96, 6.42, 17.37], [-7.36, 7.46, 18.31], [-4.96, 2.12, 18.24], [-8.59, 4.88, 18.94], [-6.15, 4.73, 18.99], [-8.64, -0.01, 19.17], [-6.16, 9.59, 19.26], [-7.44, 2.13, 19.73], [-0.01, 7.44, 19.68], [-7.28, 6.5, 20.72], [-0.01, 3.21, 20.39], [-9.71, 5.62, 21.58], [-7.46, 4.0, 21.54], [-9.17, 9.12, 33.15], [-6.48, 9.15, 33.28], [-6.84, 4.34, 32.85], [-6.68, 6.78, 32.44], [-6.64, 1.9, 32.37], [-9.09, 1.58, 31.77], [-4.16, 2.3, 31.7], [-4.2, 9.15, 31.4], [-7.41, 9.13, 30.89], [-0.66, 9.13, 30.45], [-0.76, 2.45, 30.14], [-5.67, 1.48, 29.98], [-8.12, 1.88, 29.43], [-8.09, 6.71, 29.37], [-7.69, 4.32, 28.86], [-8.64, 9.13, 28.65], [-5.7, 9.11, 28.29], [-0.76, 1.19, 27.91], [-5.69, 2.89, 27.53], [-8.55, 2.85, 27.13], [-7.72, 7.64, 26.98], [-8.19, 5.27, 26.4], [-8.12, 0.47, 26.36], [-5.73, 0.94, 25.78], [-0.75, 9.55, 25.71], [-0.64, 2.84, 25.44], [-7.44, 2.97, 24.71], [-4.15, 2.73, 24.82], [-4.19, 0.18, 24.04], [-8.88, 0.68, 23.96], [-6.39, 1.38, 22.61], [-6.99, 6.12, 23.32], [-7.05, 8.67, 23.68], [-5.6, 3.8, 23.14], [-9.63, 2.7, 22.7], [-3.56, 1.28, 21.81], [-4.24, 4.32, 33.15], [-1.55, 4.35, 33.28], [-1.92, 9.13, 32.85], [-1.75, 1.98, 32.44], [-1.72, 6.7, 32.37], [-4.17, 6.38, 31.77], [-9.09, 7.1, 31.7], [-9.12, 4.35, 31.4], [-2.49, 4.34, 30.89], [-5.58, 4.34, 30.45], [-5.69, 7.24, 30.14], [-0.75, 6.28, 29.98], [-3.19, 6.68, 29.43], [-3.16, 1.92, 29.37], [-2.77, 9.12, 28.86], [-3.71, 4.33, 28.65], [-0.77, 4.32, 28.29], [-5.69, 5.98, 27.91], [-0.76, 7.69, 27.53], [-3.67, 7.65, 27.17], [-2.74, 2.87, 27.02], [-3.23, 0.46, 26.43], [-3.31, 5.29, 26.29], [-0.84, 5.68, 25.85], [-5.79, 4.86, 25.56], [-5.57, 7.72, 25.49], [-2.49, 7.71, 24.85], [-9.33, 7.57, 24.51], [-9.18, 4.86, 24.02], [-4.36, 6.0, 23.95], [-1.93, 5.34, 23.43], [-1.61, 0.32, 23.42], [-2.15, 2.76, 23.43], [-1.18, 7.7, 22.35], [-3.89, 7.95, 22.3], [-8.67, 8.68, 21.77]], "largest_force_eV_per_A": 0.044}, "notes_on_the_results": {"warnings": ["The joined cell has rearranged, moving an atom of Ti in Ti₅Si₄ by 2.7 Å, and another search could end elsewhere."]}, "run_times": ["structure search with the learned potential PET-MAD and D3 (168 atoms): 645 s on 16 vCPUs (AMD EPYC).", "r²SCAN+rVV10 relaxation of a slab in our DFT code, 7 runs (72 to 168 atoms): 87 to 405 s each on 16 vCPUs (AMD EPYC).", "r²SCAN+rVV10 single point of a slab in our DFT code, 3 runs (168 atoms): 279 to 306 s each on 60 vCPUs (Intel Xeon).", "r²SCAN+rVV10 single point of a slab in our DFT code, 4 runs (72 to 96 atoms): 60 to 133 s each on 16 vCPUs (AMD EPYC)."]}